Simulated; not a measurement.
{"formula": "Pb(SeO3)2", "space_group": "P2_1/c", "property": "band gap", "method": {"name": "HSE06, without phonons or spin–orbit coupling, but for the values that name the coupling", "program": "dft", "known_error": "In our tests on 150 semiconductors to which it gave 1 to 4 eV, HSE06 missed the measured gap by 0.3 eV on average, and was up to about 1 eV too narrow in ionic ones."}, "notes": ["HSE06's band edges were sought on its k-mesh, at points where the ground state's bands lie at or near their edges, and where its own levels pointed to a narrower gap. So a place that symmetry doesn't fix is usually taken from those bands, and is only rough.", "The change that spin–orbit coupling makes to the gap is from HSE06 made self-consistent with it.", "Coordinates of k are in the reciprocal axes of the conventional cell."], "values": {"band_gap_eV": 2.69, "gap_type": "indirect", "valence_top_at": "Γ", "conduction_bottom_at": "near k = (0.33, 0, −0.67)", "least_direct_gap_eV": 3.01, "least_direct_gap_at": "near k = (0.19, 0, −0.37)", "band_gap_with_spin_orbit_eV": 2.71, "least_direct_gap_with_spin_orbit_eV": 3.04}, "structure": {"cell": {"a": 4.866, "b": 8.874, "c": 7.18, "beta": 110.12}, "sites": [["Pb", "2a", 0, 0, 0], ["Se", "4e", 0.363, 0.1537, 0.6893], ["O", "4e", 0.0824, 0.062, 0.7308], ["O", "4e", 0.276, 0.1618, 0.2086], ["O", "4e", 0.3685, 0.6526, 0.58]], "relaxed_in": "r²SCAN", "starting_structure": "a calculated one from the Materials Project"}, "ground_state": {"method": "r²SCAN", "program": "dft", "energy_above_hull_meV_per_atom": 94, "band_gap_eV": 1.88, "band_gap_with_spin_orbit_eV": 1.9, "magnetic_order": "none"}, "run_times": {"this_property": ["HSE06 single point with band energies, 2 runs (18 atoms): 11 s (12 k-points, bands at 2 k-points) and 38 s (40 k-points, bands at 7 k-points) on 16 vCPUs (AMD EPYC).", "HSE06+SOC single point with band energies (18 atoms, 12 k-points, bands at 2 k-points): 2.3 min on 16 vCPUs (Intel Xeon).", "Together these used 50 vCPU-minutes."]}}